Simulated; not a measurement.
{"material": "amorphous Zn₃₀Sn₂₇Al₂₂Ga₂₁ oxide", "family": "amorphous oxide semiconductors", "design": {"base": "Zn", "second": "Ga", "second_percent": 21, "third": "Al", "third_percent": 22, "fourth": "Sn", "fourth_percent": 27}, "nominal_atomic_percent": {"Al": 8.85, "Ga": 8.45, "O": 59.76, "Sn": 10.87, "Zn": 12.07}, "method": "One cell of this glass, which learned potentials quenched from the melt and DFT then relaxed. One cell's values scatter about the glass's. Springs kept the hot anions from pairing. So fast a quench leaves more disorder than a real glass has, and the composition may really crystallise or unmix. VASP then calculated the cells in r²SCAN+rVV10 at one k-point, without spin. A cell counts as relaxed if no force is over 0.15 eV/Å. A learned potential proposes how the ions follow a strain or a field, and directions in which it slides are pinned. That can leave one cell's modulus a fifth too high. The moduli are Voigt's averages, an upper bound. Neighbours are counted within 1.32 times the cation's usual distance to its three nearest anions, and their means are over the cations. The mean bond length averages each kind of bond's median. The formation energy is from the elements' crystals and molecules, whose runs had their own cutoff and k-meshes, with no correction. The electrons' responses are plain r²SCAN's. ε∞ is from our DFT code, by perturbation theory on a 3×3×3 mesh, with the cells as VASP had relaxed them. The ions' part of κ is VASP's, with Born charges from a finite field at one k-point. The spectrum is VASP's, of independent electrons on a 3×3×3 mesh, with the empty bands raised by HSE06's shift. Tauc's line is fitted where α is 30,000 to 200,000 per cm, and no gap is given where it ends well below the cells' lowest transitions. The index is at 633 nm, from our DFT code's ε∞, with that spectrum's dispersion.", "check_against_measurements": {"summary": "Against measurements on dense films and bulk glasses of oxides and oxynitrides, this method's mean error, and its root-mean-square error in a change, were: density 1% low and 5% (45 cases); Young's modulus 18% low and 21% (29 cases); index 1% high and 3% (34 cases); dielectric constant κ 3% low and 37% (76 cases); Tauc gap 13% low and 23% (31 cases, and 1 with no value). Over amorphous materials of all sorts, they were 1% high and 2% for 50 bond lengths, and 1% high and 13% for 53 coordination numbers. No formation energy or thermal conductivity was compared. Those cases had ε∞ from VASP's finite field at one k-point, so the index and κ with our DFT code's ε∞ haven't been compared with measurements.", "properties": {"density": {"bar": "met", "least_change_taken_as_resolved": "12%"}, "Young's modulus": {"bar": "missed, with an error in a change of 21% (23% among films), against a bar of 11% and 64% for predicting no change", "least_change_taken_as_resolved": "26%"}, "refractive index": {"bar": "missed, with an error in a change of 4.1% among films, against a bar of 3.5% and 19% for predicting no change", "least_change_taken_as_resolved": "7%"}, "dielectric constant κ": {"bar": "missed, with an error in a change of 37% (45% among films), against a bar of 15% and 90% for predicting no change", "least_change_taken_as_resolved": "57%"}, "mean bond length": {"bar": "missed, with an error in a change of 2.7% among films, against a bar of 2% and 22% for predicting no change", "least_change_taken_as_resolved": "4%"}, "mean coordination number": {"bar": "missed, with an error in a change of 13% (15% among films), against a bar of 10% and 69% for predicting no change", "least_change_taken_as_resolved": "17%"}}}, "atoms_in_the_cell": {"Al": 10, "Ga": 8, "O": 61, "Sn": 11, "Zn": 12}, "density_g_per_cm3": 5.354, "youngs_modulus_gpa": 114.592, "mean_coordination": 4.902, "mean_bond_length_angstrom": 1.962, "formation_energy_ev_per_atom": -2.119, "static_dielectric_constant": 13.018, "refractive_index": 1.952, "bulk_modulus_gpa": 91.657, "shear_modulus_gpa": 44.359, "electronic_dielectric_constant": 3.689, "hse06_gap_between_levels_at_gamma_ev": 3.209, "failures": [], "structure_from_the_learned_potential": {"cubic_cell_side_angstrom": 10.688, "positions_angstrom": {"Al": [[2.254, 2.634, 9.85], [7.596, 0.011, 8.323], [10.561, 7.11, 4.304], [0.254, 10.141, 1.168], [8.809, 6.615, 7.597], [8.587, 4.372, 5.922], [2.737, 0.797, 1.78], [8.58, 8.954, 2.529], [4.85, 7.779, 9.601], [2.568, 3.227, 3.948]], "Ga": [[2.901, 5.742, 0.136], [2.519, 6.349, 3.456], [4.952, 1.757, 9.773], [9.817, 9.111, 9.373], [0.827, 6.587, 8.639], [6.193, 4.801, 0.205], [7.747, 7.325, 10.461], [3.412, 6.896, 7.4]], "O": [[3.416, 4.737, 3.611], [0.763, 5.971, 10.336], [4.007, 7.575, 3.44], [3.378, 2.018, 2.998], [8.282, 1.563, 8.674], [7.621, 9.475, 9.703], [7.632, 8.816, 4.073], [7.342, 8.187, 1.362], [7.752, 10.576, 1.954], [6.346, 1.415, 3.717], [6.618, 3.822, 1.874], [2.064, 5.514, 7.634], [3.691, 2.355, 8.43], [1.165, 2.042, 8.441], [7.821, 5.184, 7.358], [9.921, 4.678, 1.903], [3.248, 1.442, 0.125], [10.082, 8.652, 0.504], [9.552, 7.23, 2.761], [2.934, 10.39, 7.924], [9.093, 7.24, 9.21], [1.415, 8.031, 3.639], [5.928, 3.532, 9.517], [6.984, 10.621, 6.534], [3.033, 4.195, 9.944], [4.786, 8.927, 0.242], [10.042, 3.479, 6.283], [2.241, 6.7, 1.594], [7.894, 5.642, 0.601], [4.902, 8.313, 7.898], [5.935, 1.189, 0.618], [2.024, 9.747, 0.781], [2.522, 7.957, 6.225], [9.317, 0.32, 5.243], [8.771, 2.433, 3.395], [9.018, 5.547, 4.67], [9.396, 3.858, 9.16], [0.831, 8.493, 8.605], [2.357, 3.163, 5.802], [1.087, 5.813, 4.632], [9.166, 9.834, 7.763], [1.644, 10.566, 5.447], [4.233, 1.077, 5.973], [6.513, 6.071, 3.477], [0.942, 0.942, 2.087], [3.271, 7.032, 9.431], [7.655, 7.663, 6.774], [3.502, 10.192, 2.878], [10.114, 9.814, 2.729], [5.75, 0.369, 8.725], [0.77, 2.879, 0.192], [10.418, 6.163, 7.182], [4.696, 5.626, 0.905], [6.238, 6.688, 9.536], [9.034, 2.123, 0.798], [0.886, 3.187, 3.653], [4.86, 9.289, 5.223], [10.203, 8.322, 5.53], [10.616, 0.115, 10.109], [4.663, 5.592, 7.095], [7.36, 3.104, 6.073]], "Sn": [[7.814, 1.546, 5.039], [10.027, 2.007, 9.59], [10.516, 2.732, 2.106], [0.904, 4.617, 6.221], [8.466, 9.245, 5.866], [2.952, 9.046, 4.541], [4.901, 10.173, 7.063], [6.487, 9.925, 0.587], [7.356, 1.926, 1.965], [2.495, 1.462, 6.947], [8.286, 5.532, 2.75]], "Zn": [[0.924, 9.041, 6.714], [0.225, 0.154, 4.102], [9.822, 4.874, 10.648], [5.921, 7.861, 4.04], [0.335, 7.146, 1.24], [5.105, 4.975, 2.764], [6.252, 6.506, 7.397], [3.362, 8.5, 1.633], [2.058, 9.921, 9.561], [4.188, 4.234, 8.322], [4.568, 0.869, 4.053], [7.625, 3.409, 8.357]]}}, "structure_relaxed_by_dft": {"cubic_cell_side_angstrom": 10.649, "positions_angstrom": {"Al": [[2.248, 2.606, 9.801], [7.562, 0.003, 8.3], [10.504, 7.08, 4.302], [0.24, 10.105, 1.168], [8.783, 6.603, 7.555], [8.532, 4.368, 5.906], [2.727, 0.782, 1.765], [8.553, 8.923, 2.513], [4.83, 7.723, 9.57], [2.576, 3.202, 3.938]], "Ga": [[2.861, 5.706, 0.14], [2.504, 6.317, 3.459], [4.936, 1.764, 9.735], [9.806, 9.08, 9.336], [0.83, 6.544, 8.601], [6.169, 4.839, 0.173], [7.731, 7.337, 10.418], [3.393, 6.859, 7.363]], "O": [[3.415, 4.709, 3.615], [0.767, 5.942, 10.306], [3.999, 7.533, 3.431], [3.373, 2.012, 2.958], [8.225, 1.555, 8.673], [7.553, 9.403, 9.664], [7.605, 8.816, 4.055], [7.281, 8.163, 1.381], [7.761, 10.554, 1.908], [6.349, 1.395, 3.7], [6.602, 3.832, 1.859], [2.062, 5.445, 7.599], [3.665, 2.332, 8.386], [1.147, 2.029, 8.397], [7.781, 5.184, 7.33], [9.923, 4.691, 1.903], [3.227, 1.403, 0.11], [10.001, 8.614, 0.521], [9.5, 7.213, 2.763], [2.933, 10.329, 7.896], [9.084, 7.211, 9.163], [1.398, 8.008, 3.641], [5.898, 3.525, 9.475], [6.962, 10.59, 6.517], [3.043, 4.157, 9.917], [4.745, 8.893, 0.23], [9.97, 3.429, 6.251], [2.215, 6.663, 1.605], [7.892, 5.646, 0.6], [4.899, 8.263, 7.872], [5.897, 1.196, 0.634], [2.003, 9.692, 0.793], [2.506, 7.923, 6.193], [9.314, 0.346, 5.234], [8.747, 2.471, 3.382], [8.998, 5.541, 4.667], [9.365, 3.857, 9.103], [0.85, 8.459, 8.58], [2.347, 3.133, 5.779], [1.07, 5.782, 4.617], [9.135, 9.813, 7.741], [1.65, 10.543, 5.436], [4.22, 1.065, 5.948], [6.496, 6.045, 3.49], [0.938, 0.947, 2.08], [3.24, 7.001, 9.386], [7.631, 7.661, 6.75], [3.503, 10.153, 2.867], [10.081, 9.78, 2.734], [5.727, 0.356, 8.707], [0.778, 2.872, 0.187], [10.382, 6.117, 7.139], [4.666, 5.641, 0.904], [6.215, 6.627, 9.516], [9.002, 2.151, 0.791], [0.887, 3.157, 3.663], [4.855, 9.232, 5.214], [10.161, 8.287, 5.534], [10.561, 0.117, 10.087], [4.648, 5.559, 7.032], [7.298, 3.105, 6.058]], "Sn": [[7.817, 1.57, 5.021], [9.984, 2.009, 9.55], [10.493, 2.747, 2.09], [0.879, 4.565, 6.184], [8.44, 9.238, 5.837], [2.949, 9.01, 4.52], [4.895, 10.13, 7.04], [6.441, 9.896, 0.596], [7.334, 1.936, 1.95], [2.471, 1.432, 6.912], [8.257, 5.505, 2.739]], "Zn": [[0.924, 9.018, 6.691], [0.25, 0.192, 4.071], [9.764, 4.876, 10.602], [5.911, 7.831, 4.036], [0.32, 7.114, 1.259], [5.088, 4.961, 2.747], [6.217, 6.504, 7.318], [3.352, 8.439, 1.629], [2.108, 9.834, 9.542], [4.163, 4.211, 8.262], [4.569, 0.871, 4.031], [7.578, 3.402, 8.33]]}}, "run_times": ["r²SCAN response to a field in our DFT code, 4 runs (97 to 102 atoms): 27 to 33 s each on one H100."]}